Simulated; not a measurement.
{"formula": "Sc2Co3Ga4", "space_group": "Fmmm", "property": "Bader charges", "method": {"name": "r²SCAN, with Bader's analysis of the density", "program": "our DFT code", "known_error": "In our tests on over 100 crystals, our DFT code's and VASP's mean charges of an element differed by 0.01 e in the median, and by about 0.3 e at most, in perchlorates, where our DFT code's match a calculation with all the electrons."}, "notes": ["Sites are numbered by element in the order of the structure's list, and are given only where an element's atoms differ by 0.05 e or more.", "A Bader charge is not an oxidation state: in a salt it's usually smaller, and in an alloy it also counts how the atoms share the space.", "Our own script averages the atoms' charges, and gives any maximum of the density on a bond between two like atoms of a non-metal or metalloid to those atoms.", "Electrons between the atoms, as in an electride, count as an atom's unless the density has a maximum there.", "The remaining notes are on the crystal's structure and ground state.", "r²SCAN puts the magnetic metals Cr, Fe and Co too low in energy beside many of their compounds, so one that has been made can seem unstable, most of all where that element is among its competing phases.", "r²SCAN can give a metal moments that are too large, or that the real one lacks, and can choose the wrong order."], "structure": {"cell": {"a": 5.076, "b": 8.535, "c": 12.407}, "sites": [["Sc", "8i", 0, 0, 0.3789], ["Co", "4a", 0, 0, 0], ["Co", "8e", 0.25, 0.25, 0], ["Ga", "16m", 0, 0.1635, 0.1677]], "relaxed_in": "r²SCAN", "starting_structure": "a calculated one from the Alexandria database"}, "values": {"mean_charges_e": {"Sc": 1.51, "Co": -0.52, "Ga": -0.36}, "charges_of_unlike_sites_e": {"Co1": -0.46, "Co2": -0.55}, "mean_basin_volumes_Å3": {"Sc": 11.1, "Co": 14.3, "Ga": 17.3}}, "ground_state": {"method": "r²SCAN", "program": "our DFT code", "energy_above_hull_meV_per_atom": 78, "magnetic_order": "antiferromagnetic"}, "run_times": {"this_property": ["Our DFT code, r²SCAN single point with Bader charges (18 atoms, 384 k-points, spin-polarised): 1.9 min on 16 vCPUs (AMD EPYC)."]}}